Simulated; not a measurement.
{"formula": "Rb2LiYBr6", "space_group": "Fm-3m", "property": "refractive index and optical absorption", "method": {"name": "r²SCAN+rVV10 by independent particles, moved to HSE06's gap, without excitons, local fields, phonons or spin–orbit coupling", "program": "dft", "known_error": "In our tests on 54 crystals with direct gaps over 1.2 eV, it missed the refractive index measured below the gap by 3% on average, while Abbe numbers were about a quarter too high, and absorption near the edge was often only half the measured."}, "notes": ["The onsets rest on HSE06's gap, which is too narrow in such halides, and leave out excitons, which lower a real edge and so take back part of that error. In our tests on five, that gap lay from 1.5 eV under the measured edge of absorption to 0.3 above it.", "The remaining notes are on the crystal's structure and ground state.", "The gap of a halide in r²SCAN+rVV10 is typically 25 to 35% too narrow, by our tests."], "caution": "Some of these results are doubtful; see the notes after them.", "values": {"refractive_index_at_long_wavelengths": 1.78, "electronic_permittivity": 3.16, "refractive_index_at_589_nm": 1.81, "abbe_number": 31, "onset_of_direct_absorption_at_1_per_μm_eV": 5.43, "onset_above_band_gap_eV": 0.15, "onset_of_direct_absorption_at_10_per_μm_eV": 5.67, "direct_absorption_at_589_nm_per_μm": 0, "efficiency_of_an_ideal_solar_cell_0.5_μm_thick_by_direct_absorption_percent": 0.0}, "structure": {"cell": {"a": 10.857}, "sites": [["Rb", "8c", 0.25, 0.25, 0.25], ["Li", "4a", 0, 0, 0], ["Y", "4b", 0.5, 0.5, 0.5], ["Br", "24e", 0.2459, 0, 0]], "relaxed_in": "r²SCAN+rVV10", "starting_structure": "a calculated one from the Materials Project"}, "ground_state": {"method": "r²SCAN+rVV10", "program": "dft", "energy_above_hull_meV_per_atom": 11, "magnetic_order": "none"}, "notes_on_the_results": {"notes": ["Every transition is moved up by 0.75 eV, which makes the least direct gap 5.28 eV, as in HSE06. That is also its band gap.", "The transition across r²SCAN+rVV10's least direct gap, at Γ, is forbidden or nearly so: its Kane energy 2|p|²/m is under 0.01 eV. The first transition at that point whose mean Kane energy is 1 eV or more lies 0.35 eV higher.", "Up to 12 eV, the mean ε₂, smoothed by 0.1 eV, has peaks of 4.7 at 6.0 eV, 5.8 at 8.8 eV and 3.5 at 10.3 eV.", "Spin–orbit coupling, which is left out, narrows the least direct gap by 0.12 eV, and may move the onsets by as much.", "The remaining notes are on the crystal's structure and ground state.", "Another structure of this formula, one from Alexandria in space group P2_1/c, lies 10 meV per atom below the crystal."]}, "run_times": {"this_property": ["HSE06 single point with band energies (10 atoms, 16 k-points, bands at 2 k-points): 9 s on 16 vCPUs (Intel Xeon).", "r²SCAN+rVV10 single point with independent-particle optics (10 atoms, 4×4×4 k-mesh, 98 bands, k·p interpolation between the k-points): 38 s on 4 vCPUs (Intel Xeon).", "r²SCAN+rVV10 single point with independent-particle optics (10 atoms, 4×4×4 k-mesh, 1 k-point for the optics, 36 empty bands): 21 s on 4 vCPUs (Intel Xeon).", "Together these used 6.3 vCPU-minutes."]}}